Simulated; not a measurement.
{"formula": "Ta5Mn", "space_group": "P4/mmm", "property": "plasma frequency and Fermi velocity", "method": {"name": "r²SCAN", "program": "The DFT code and BoltzTraP2 26.3.1", "known_error": "In our tests on 28 metals, its plasma frequencies missed the measured ones by 13% in the median and were mostly too high, most of all in the magnets Fe and FeSn, at 1.7 and 2.6 times the measured."}, "notes": ["BoltzTraP2 interpolated the bands from 207 irreducible k-points. The sums over the Fermi surface are at 300 K, without spin–orbit coupling. The plasma frequency is Drude's, unscreened. All electrons are taken to have one mean free path λ, which isn't calculated. Correlations that make electrons heavier are left out."], "values": {"plasma_frequency_eV": 6.4, "rms_fermi_velocity_1e5_m_per_s": 5.7, "resistivity_times_mean_free_path_1e-16_ohm_m2": 7.19, "lowest_plasma_frequency_eV": 4.18, "highest_plasma_frequency_eV": 7.26, "resistivity_times_mean_free_path_along_best_axis_1e-16_ohm_m2": 5.58, "resistivity_times_mean_free_path_along_worst_axis_1e-16_ohm_m2": 17.0}, "structure": {"cell": {"a": 3.18, "c": 9.949}, "sites": [["Ta", "1a", 0, 0, 0], ["Ta", "2g", 0, 0, 0.3507], ["Ta", "2h", 0.5, 0.5, 0.1721], ["Mn", "1d", 0.5, 0.5, 0.5]], "relaxed_in": "r²SCAN", "starting_structure": "a calculated one from the Alexandria database"}, "ground_state": {"method": "r²SCAN", "program": "dft", "energy_above_hull_meV_per_atom": 52, "magnetic_order": "none"}, "notes_on_the_results": {"notes": ["The plasma frequency is 7.26 eV in the ab plane and 4.18 along c, with a root mean square of 6.40. On their own k-mesh, these sums have 0.81 states per eV and atom at the Fermi level.", "The resistivity times λ is 5.58 × 10⁻¹⁶ Ω m² in the ab plane and 17.0 along c, with a harmonic mean of 7.19."]}, "run_times": {"this_property": ["r²SCAN single point with band energies, 3 runs (6 atoms, 432 k-points): from 13 s (bands at 84 k-points) to 23 s (bands at 320 k-points) on 4 vCPUs (AMD EPYC), summing to 54 s.", "BoltzTraP2, band interpolation and Boltzmann transport, 2 runs (6 atoms): 7 s (6 bands, 84 irreducible k-points) and 7 s (7 bands, 207 irreducible k-points) on 4 vCPUs (Intel Xeon).", "Together these used 4.5 vCPU-minutes."]}}